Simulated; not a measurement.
{"formula": "CsAlSiO4", "space_group": "Pna2_1", "property": "band gap under pressure", "method": {"name": "r²SCAN, from cells of slightly less and more volume with the shape and atoms relaxed, at 0 K", "program": "dft", "known_error": "In our tests of r²SCAN on nine mostly stiff crystals without moments, the gap's dE/d ln V was on average 1.0 eV from the measured one and its dE/dP 7 meV per GPa, though a soft crystal's error per GPa can be many times that."}, "notes": ["The remaining notes are on the crystal's structure and ground state.", "The gap in r²SCAN is typically 20 to 30% too narrow, by our tests."], "values": {"gap_slope_with_pressure_meV_per_GPa": 144, "gap_slope_with_log_volume_eV": -7.03, "least_direct_gap_slope_with_log_volume_eV": -7.03, "hydrostatic_bulk_modulus_GPa": 48.7}, "measured": ["Measured: bulk modulus 42 GPa (293 K, synchrotron powder diffraction to 10 GPa).", "Measured: bulk modulus 42 GPa (ABW framework type zeolite, orthorhombic, 298 K, third-order Birch-Murnaghan fit, synchrotron powder X-ray diffraction)."], "structure": {"cell": {"a": 8.938, "b": 9.445, "c": 5.435}, "sites": [["Cs", "4a", 0.0007, 0.2017, 0], ["Al", "4a", 0.1833, 0.5842, -0.0087], ["Si", "4a", 0.19, 0.4154, 0.491], ["O", "4a", 0.0099, 0.4116, 0.4908], ["O", "4a", 0.2483, 1.0132, 0.7661], ["O", "4a", 0.2474, 0.7563, 0.9552], ["O", "4a", 0.2481, 0.9808, 0.2486]], "relaxed_in": "r²SCAN", "starting_structure": "a measured one from the Crystallography Open Database"}, "ground_state": {"method": "r²SCAN", "program": "dft", "energy_above_hull_meV_per_atom": 0, "band_gap_eV": 5.38, "magnetic_order": "none"}, "notes_on_the_results": {"notes": ["With 2% less and more volume (steps of 0.02 in ln V), and the shape and atoms relaxed, the pressure changes by +1.00 and −0.95 GPa, which is a bulk modulus of 48.7 GPa. Each 1% of volume changes a by 0.74%, b by 0.13% and c by 0.13%.", "The r²SCAN gap changes by +137 meV when squeezed and by −144 meV when stretched, so dE/d ln V is −7.03 eV and dE/dP is 144.4 meV per GPa.", "The gap stays direct, so the least direct gap has nearly the same slope."]}, "run_times": {"this_property": ["r²SCAN relaxation in a fixed cell, 6 runs (28 atoms, 90 k-points): from 17 s (1 step) to 48 s (6 steps) on 16 vCPUs (AMD EPYC), summing to 3.6 min.", "r²SCAN single point with band energies, 3 runs (28 atoms, 24 k-points, bands at 52 k-points): 22 to 33 s each on 16 vCPUs (AMD EPYC), summing to 82 s.", "Together these used 80 vCPU-minutes."]}}